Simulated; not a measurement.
{"reaction": "TaCl4(acac) → TaCl4 + acac", "what": "Loss of acac from (acetylacetonato)tetrachlorotantalum as a radical, in the gas", "ligands": {"acac": "acetylacetonato"}, "about": "Each species is calculated as one uncharged molecule in vacuum, in its lowest form found, whatever its form in a real solid, liquid or vapour. Molecules are chosen to fill series, and some have never been made.", "series": ["Loss of X from TaCl4X as a radical, in the gas"], "method": {"program": "Our DFT code, in Gaussian basis sets, with all electrons and scalar relativity (X2C).", "structures": "Shapes, conformers and spins were searched with the learned potential OrbMol-v2. The lowest few of each spin were then relaxed in PBE0-D3(BJ), which also gave the harmonic vibrations. That used x2c-TZVPPall on C and H, and the energies' basis on other atoms.", "energies": "Single points on those structures, each with a search for lower electronic states, in x2c-TZVPPall (quadruple zeta from K on) with added diffuse functions, and with no counterpoise correction. Open shells are unrestricted, and so is a singlet where that lowers it. Each species has the spin that is lowest in ωB97M-V, which is the main method. ωB97M(2) is a double hybrid. Its second-order term can fail badly for a partly filled d shell, above all in the first row.", "CCSD(T)": "On restricted Hartree–Fock orbitals, in x2c-TZVPPall, plus MP2's change on going to x2c-QZVPPall with added diffuse functions. Hf to Hg instead have cc-pwCVTZ-PP and cc-pwCVQZ-PP, with core potentials. The valence is correlated, with any shells just under it, and the rest is frozen. It isn't extrapolated to a complete basis.", "ωB97M-V in PySCF": "A repeat in a second code, PySCF, on the same structures, in def2-TZVPPD, which has core potentials beyond Kr and otherwise no relativity.", "thermal_terms": "An ideal gas at 1 bar, of rigid rotors with PBE0-D3(BJ)'s unscaled harmonic vibrations. The entropy of modes under about 100 cm⁻¹ is damped by Grimme's formula. Only one conformer counts, so entropies and free energies of floppy molecules are rough. All the methods share these terms, and the spin–orbit shift.", "charges_and_bond_orders": "Intrinsic charges and spin populations come from our DFT code's own form of intrinsic atomic orbitals, and bond orders are Wiberg–Mayer indices in similar orbitals.", "spin_orbit_coupling": "Its shift is that of self-consistent two-component PBE0, in a triple-zeta basis with spin–orbit core potentials on heavy atoms. A light degenerate radical has its first-order lowering instead, and a free F, Cl or Br atom has its hydride's shift plus that lowering (an atom's from our DFT code's built-in PBE atom)."}, "check_against_measurements": "This reaction counts as unchecked, as the check had too few cases like it. On 30 measured transition metals' bond enthalpies (nearly all to F, Cl or methyl, and none of them to Zr or Hf), ωB97M-V is off by a mean of 18 kJ/mol (4.8%), and passes the marks that were set beforehand.", "check_of_the_search": "Of 139 random reactions that were searched again, with 2.5 times the effort and other random starts, 0 of 263 species and 2 of 32 saddles came out over 4 kJ/mol lower. The largest fall in a barrier was 41 kJ/mol (13%). The reaction enthalpies moved by a mean of 0.1 kJ/mol (0.04%). That leaves out 1 whose repeat hadn't ended.", "products_less_reactants": {"enthalpy_at_298_K_kJ_per_mol": {"ωB97M-V": 401.4, "PBE0-D3(BJ)": 402.2, "r²SCAN-D4": 414.1, "ωB97M(2)": 420.8, "CCSD(T)": 417.1, "ωB97M-V in PySCF": 404.8}, "agreement": "The 6 values agree on its sign. They span 19 kJ/mol, or 5% of ωB97M-V's.", "its_parts_kJ_per_mol": {"ωB97M-V electronic energy": 415.5, "spin–orbit shift": -3.7, "PBE0-D3(BJ) zero-point energy": -12.3, "heating to 298 K": 1.8}, "PBE0-D3(BJ)_entropy_at_298_K_J_per_mol_K": 222, "ωB97M-V_Gibbs_energy_at_1_bar_kJ_per_mol": {"298 K": 335, "500 K": 290, "700 K": 246}, "D3(BJ)_dispersion's_part_of_PBE0's_value_kJ_per_mol": 24.2}, "the_broken_bond_in_PBE0-D3(BJ)": {"ligand": "acac", "binds": "by 2 of its 2 possible donor atoms", "distances_Å": {"Ta–O": [2.044, 2.044]}, "sum_of_those_bonds'_orders": 1.13, "ligand's_intrinsic_charge_e": -0.2, "ligand's_Bader_charge_e": -0.55, "electronic_energy_to_part_the_unrelaxed_fragments_kJ_per_mol": 564, "their_relaxation_afterwards_kJ_per_mol": {"the rest": -89, "the ligand": -59}}, "ceilings_on_the_rate": {"method": "A rough ceiling, as no path was searched: the equilibrium constant, times the rate at which the two products would rejoin if every collision of hard spheres 5 Å across did so, and at most kT/h. A barrier to rejoining, a change of spin or the need to line up makes the real rate lower, perhaps by powers of ten. It's the forward rate alone, in the high-pressure limit, so a small molecule at a reactor's pressure can be far slower, and a surface far faster. The rates aren't checked against measurements, and an error of 10 kJ/mol changes one 8-fold at 300 °C. The methods share their entropies, whose error can be tenfold too, and isn't in the spread.", "200 °C": {"log10_of_the_rate_per_s": {"ωB97M-V": -23.0, "PBE0-D3(BJ)": -23.1, "r²SCAN-D4": -24.4, "ωB97M(2)": -25.2, "CCSD(T)": -24.8}, "spread_across_methods_in_powers_of_ten": 2.1, "in_ωB97M-V": {"set_by": "the products' parting", "ΔH_kJ_per_mol": 400, "log10_of_the_prefactor_of_exp(−ΔH/RT)_per_s": 21.1}}, "300 °C": {"log10_of_the_rate_per_s": {"ωB97M-V": -15.3, "PBE0-D3(BJ)": -15.4, "r²SCAN-D4": -16.5, "ωB97M(2)": -17.1, "CCSD(T)": -16.8}, "spread_across_methods_in_powers_of_ten": 1.8, "in_ωB97M-V": {"set_by": "the products' parting", "ΔH_kJ_per_mol": 399, "log10_of_the_prefactor_of_exp(−ΔH/RT)_per_s": 21.0}}, "400 °C": {"log10_of_the_rate_per_s": {"ωB97M-V": -10.0, "PBE0-D3(BJ)": -10.0, "r²SCAN-D4": -10.9, "ωB97M(2)": -11.5, "CCSD(T)": -11.2}, "spread_across_methods_in_powers_of_ten": 1.5, "in_ωB97M-V": {"set_by": "the products' parting", "ΔH_kJ_per_mol": 397, "log10_of_the_prefactor_of_exp(−ΔH/RT)_per_s": 20.9}}}, "species": [{"species": "TaCl4(acac)", "name": "(acetylacetonato)tetrachlorotantalum", "formula": "C5H7Cl4O2Ta", "spin": "singlet", "starts_relaxed": {"by the learned potential": 24, "by DFT, until clearly higher": 1}, "in_PBE0-D3(BJ)": {"bonds_to_the_centre": [{"ligand": "Cl", "count": 2, "distances_Å": {"Ta–Cl": 2.292}, "bond_order": 1.01, "relaxed_force_constant_N_per_m": 246, "ligand's_intrinsic_charge_e": -0.29}, {"ligand": "Cl", "count": 2, "distances_Å": {"Ta–Cl": 2.332}, "bond_order": 0.89, "relaxed_force_constant_N_per_m": 194, "ligand's_intrinsic_charge_e": -0.34}, {"ligand": "acac", "count": 1, "binds": "by 2 of its 2 possible donor atoms", "distances_Å": {"Ta–O": [2.044, 2.044]}, "sum_of_those_bonds'_orders": 1.13, "ligand's_intrinsic_charge_e": -0.2}], "angles_degrees": {"Cl–Ta–Cl": [93, 100, 170], "Cl–Ta–O": [86, 87, 90, 170], "O–Ta–O": [80]}, "centre's_charge_e": {"intrinsic": 1.46, "Bader": 2.81}, "dipole_moment_D": 7.01, "highest_filled_level_eV": -7.96, "orbital_gap_eV": 4.63, "zero_point_energy_kJ_per_mol": 310.6, "entropy_at_298_K_J_per_mol_K": 534, "strongest_harmonic_infrared_bands_[cm⁻¹,km/mol]": [[352, 166], [387, 131], [1382, 153], [1597, 472], [1634, 694]], "atoms_Å": "Ta 0.000 0.000 0.000; Cl 2.163 -0.226 -0.721; Cl -0.943 0.942 -1.864; Cl 0.403 2.062 1.012; Cl -0.578 -2.171 -0.651; C 0.700 -1.895 3.869; C -0.127 -1.236 2.824; O 0.508 -0.840 1.793; C -1.498 -1.067 2.981; C -2.284 -0.422 2.032; C -3.742 -0.219 2.237; O -1.815 0.035 0.938; H 1.482 -1.205 4.191; H 1.200 -2.760 3.429; H 0.109 -2.208 4.726; H -1.966 -1.428 3.884; H -3.967 0.847 2.166; H -4.082 -0.606 3.195; H -4.283 -0.714 1.427"}}, {"species": "TaCl4", "name": "tantalum tetrachloride", "formula": "Cl4Ta", "spin": "doublet", "⟨S²⟩_in_ωB97M-V": 0.752, "starts_relaxed": {"by the learned potential": 16, "by DFT, until clearly higher": 5}, "in_PBE0-D3(BJ)": {"bonds_to_the_centre": [{"ligand": "Cl", "count": 4, "distances_Å": {"Ta–Cl": 2.266}, "bond_order": 1.06, "relaxed_force_constant_N_per_m": 278, "ligand's_intrinsic_charge_e": -0.29}], "angles_degrees": {"Cl–Ta–Cl": [103, 124]}, "centre's_charge_e": {"intrinsic": 1.15, "Bader": 2.23}, "centre's_intrinsic_spin_population": 0.91, "dipole_moment_D": 0.0, "highest_filled_level_eV": -5.84, "orbital_gap_eV": 2.72, "zero_point_energy_kJ_per_mol": 12.6, "entropy_at_298_K_J_per_mol_K": 382, "strongest_harmonic_infrared_bands_[cm⁻¹,km/mol]": [[107, 7], [392, 58], [406, 204]], "atoms_Å": "Ta 0.000 0.000 0.000; Cl 0.661 -1.938 -0.971; Cl 1.082 1.975 -0.246; Cl 0.254 -0.437 2.209; Cl -1.998 0.399 -0.992"}}, {"species": "acac", "name": "the neutral radical of the acetylacetonato ligand", "formula": "C5H7O2", "smiles": "CC(=O)C=C(C)[O]", "spin": "doublet", "⟨S²⟩_in_ωB97M-V": 0.77}], "run_times": ["search over shapes, conformers and spins, with the learned potential OrbMol-v2, 3 runs (5 to 19 atoms): 49 to 158 s each on 4 vCPUs (AMD EPYC).", "PBE0-D3(BJ) relaxations and vibrations, in our DFT code (19 atoms): 344 s on 16 vCPUs (AMD EPYC).", "single points in four functionals, with PBE0's charges and bond orders, in our DFT code (19 atoms): 129 s on 16 vCPUs (AMD EPYC).", "PBE0-D3(BJ) relaxations and vibrations, in our DFT code, 2 runs (5 to 14 atoms): 62 to 1,761 s each on 4 vCPUs (AMD EPYC).", "single points in four functionals, with PBE0's charges and bond orders, in our DFT code, 2 runs (5 to 14 atoms): 60 to 140 s each on 4 vCPUs (AMD EPYC).", "PBE0 single points without and with spin–orbit coupling, in our DFT code (19 atoms): 49 s on 8 vCPUs (AMD EPYC).", "CCSD(T) in a triple-zeta basis, and MP2 in a quadruple-zeta one, in our DFT code (19 atoms): 40 s on one H200.", "PBE0 single points without and with spin–orbit coupling, in our DFT code, 2 runs (5 to 14 atoms): 47 to 97 s each on 4 vCPUs (AMD EPYC).", "CCSD(T) in a triple-zeta basis, and MP2 in a quadruple-zeta one, in our DFT code, 2 runs (5 to 14 atoms): 214 to 330 s each on 16 vCPUs (AMD EPYC).", "PBE0-D3(BJ) single points of the two unrelaxed fragments, in our DFT code (5 atoms): 26 s on 8 vCPUs (AMD EPYC)."]}